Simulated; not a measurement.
{"formula": "Tl2Ag2ThTe4", "space_group": "C2/m", "property": "electric field gradients and quadrupole couplings", "method": {"name": "r²SCAN+rVV10", "program": "dft", "known_error": "In our tests on 74 crystals, 83 quadrupole couplings of various elements lay typically 10% from the measured ones, and within 25% four times in five, though small ones can be far off."}, "notes": ["The gradients are for atoms at rest. Vzz is the tensor's principal value of largest size. A coupling is the size of eQVzz/h, for the isotope's tabulated quadrupole moment Q (Stone, IAEA, INDC(NDS)-0833, 2021). A site's number counts its element's sites in the structure's order.", "Spin–orbit coupling is left out, which can move the gradients at and beside Tl, Th and Te. In our tests it moved some heavy elements' by next to nothing, and Bi's in Bi₂Se₃ by over half.", "We haven't compared a gradient at Tl and Th with measurement, so the known error doesn't cover it.", "The remaining notes are on the crystal's structure and ground state.", "r²SCAN+rVV10 puts Cu's and Ag's filled d levels too high, so such a compound's gap is typically 0.6 to 1.1 eV too narrow, and can close."], "caution": "Some of these results are doubtful; see the notes after them.", "structure": {"cell": {"a": 16.079, "b": 4.492, "c": 8.415, "beta": 111.1}, "sites": [["Tl", "4i", 0.1339, 0, 0.5752], ["Ag", "4i", 0.3124, 0, 0.0028], ["Th", "2a", 0, 0, 0], ["Te", "4i", 0.2053, 0, 0.2181], ["Te", "4i", 0.4861, 0, 0.2494]], "relaxed_in": "r²SCAN+rVV10", "starting_structure": "a calculated one from the Alexandria database"}, "values": {"sites": {"Tl": {"Vzz_1e21_V_per_m2": 4.73, "asymmetry": 0.62}, "Ag": {"Vzz_1e21_V_per_m2": 1.08, "asymmetry": 0.54}, "Th": {"Vzz_1e21_V_per_m2": 11.3, "asymmetry": 0.32, "Vzz_axis": "at 56° to its shortest bond (to Te)", "isotope": "229Th", "quadrupole_coupling_size_MHz": 848, "highest_NQR_line_MHz": 250}, "Te1": {"Vzz_1e21_V_per_m2": -15.6, "asymmetry": 0.86}, "Te2": {"Vzz_1e21_V_per_m2": 13.5, "asymmetry": 0.24}}}, "ground_state": {"method": "r²SCAN+rVV10", "program": "dft", "energy_above_hull_meV_per_atom": 12, "magnetic_order": "none"}, "notes_on_the_results": {"notes": ["Where the asymmetry is near 1, Vzz's sign and axis say little.", "The remaining notes are on the crystal's structure and ground state.", "The crystal lies 12 meV per atom above another structure of this formula, one from our own calculations in space group C2/m too but with its atoms arranged differently."]}, "run_times": {"this_property": ["r²SCAN+rVV10 single point with electric field gradients (9 atoms, 144 k-points): 30 s on 4 vCPUs (Intel Xeon)."]}}